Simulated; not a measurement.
{"formula": "Sr2NiPt3Al4", "space_group": "P-4m2", "property": "electric field gradients and quadrupole couplings", "method": {"name": "r²SCAN", "program": "our DFT code", "known_error": "These runs use's own PAW data, which differ from the ground state's."}, "notes": ["The gradients are for atoms at rest. Vzz is the tensor's principal value of largest size. A coupling is the size of eQVzz/h, for the isotope's tabulated quadrupole moment Q (Stone, IAEA, INDC(NDS)-0833, 2021). A site's number counts its element's sites in the structure's order.", "Spin–orbit coupling is left out, which can move the gradients at and beside Pt. In our tests it moved some heavy elements' by next to nothing, and Bi's in Bi₂Se₃ by over half.", "At Sr, Ni, Al1, Al2 and Al3, a coarser mesh of k-points may change the gradient by up to a quarter, or by 0.04 × 10²¹ V/m² where it is small."], "caution": "Some of these results are doubtful; see the notes after them.", "values": {"sites": {"Sr": {"Vzz_1e21_V_per_m2": 2.1, "asymmetry": 0.43, "isotope": "87Sr", "quadrupole_coupling_size_MHz": 15.5, "highest_NQR_line_MHz": 2.55}, "Ni": {"Vzz_1e21_V_per_m2": 2.62, "asymmetry": 0.0, "isotope": "61Ni", "quadrupole_coupling_size_MHz": 10.3, "highest_NQR_line_MHz": 5.13}, "Pt1": {"Vzz_1e21_V_per_m2": 23.7, "asymmetry": 0.0, "Vzz_axis": "along c"}, "Pt2": {"Vzz_1e21_V_per_m2": -7.75, "asymmetry": 0.04, "Vzz_axis": "along c (towards a neighbouring Al)"}, "Al1": {"Vzz_1e21_V_per_m2": -0.08, "asymmetry": 0.0, "isotope": "27Al", "quadrupole_coupling_size_MHz": 0.295, "highest_NQR_line_MHz": 0.088}, "Al2": {"Vzz_1e21_V_per_m2": 0.06, "asymmetry": 0.0, "isotope": "27Al", "quadrupole_coupling_size_MHz": 0.209, "highest_NQR_line_MHz": 0.063}, "Al3": {"Vzz_1e21_V_per_m2": 1.09, "asymmetry": 0.35, "isotope": "27Al", "quadrupole_coupling_size_MHz": 3.85, "highest_NQR_line_MHz": 1.13}}}, "structure": {"cell": {"a": 4.36, "c": 10.163}, "sites": [["Sr", "2g", 0, 0.5, 0.2412], ["Ni", "1a", 0, 0, 0], ["Pt", "1b", 0.5, 0.5, 0], ["Pt", "2g", 0, 0.5, 0.6318], ["Al", "1c", 0.5, 0.5, 0.5], ["Al", "1d", 0, 0, 0.5], ["Al", "2g", 0, 0.5, 0.8855]], "relaxed_in": "r²SCAN", "starting_structure": "a calculated one from the Alexandria database"}, "ground_state": {"method": "r²SCAN", "program": "our DFT code", "energy_above_hull_meV_per_atom": 52, "magnetic_order": "none"}, "notes_on_the_results": {"notes": ["At Pt2, a coarser mesh of k-points changes the gradient by 6%.", "By Löwdin's projections in our DFT code, Pt1's d orbitals hold 9.09 electrons, and dxy + dx²−y² − (dxz + dyz)/2 − dz² is −0.11, with z along the axis of Vzz; Pt2's d orbitals hold 9.08 electrons, and dxy + dx²−y² − (dxz + dyz)/2 − dz² is +0.03, with z along the axis of Vzz. These counts move charge from anions to cations, so they compare only between sites with like neighbours, and to about 0.03 electron. A positive imbalance makes Vzz more positive, but uneven p orbitals, which aren't counted, often outweigh it.", "The gradient at Pt1 and Pt2 is what is left of large parts that cancel.", "The gradient at Ni is less sure than the known error says. In our repeats of gradients over 0.3 × 10²¹ V/m² that passed our other checks, our DFT code's and VASP's sizes differed by over a quarter at 17 of 48 sites of Ni, against 4% of the sites of most other elements.", "We haven't compared a gradient at Pt1 and Pt2 with measurement, so the known error doesn't cover it."]}, "run_times": {"this_property": ["Our DFT code, r²SCAN single point with electric field gradients (10 atoms, 2,028 k-points): 2.2 min on 4 vCPUs (Intel Xeon).", "Our DFT code, r²SCAN single point with electric field gradients on a coarser k-mesh as a check (10 atoms, 968 k-points): 25 s on 4 vCPUs (AMD EPYC).", "Our DFT code, r²SCAN single point (10 atoms, 486 k-points): 35 s on 4 vCPUs (AMD EPYC).", "Together these used 13 vCPU-minutes."]}}